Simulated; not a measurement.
{"material": "amorphous Ga₀.₇Ti₀.₃O₁.₆₅ on InGaAs₂", "family": "amorphous insulators on silicon, germanium and other cubic channels", "design": {"channel": "InGaAs2", "host": "Ga", "guest": "Ti", "share": 0.3, "nitrogen": 0}, "what": "one periodic stack of amorphous Ga₀.₇Ti₀.₃O₁.₆₅ and InGaAs₂(001), with two interfaces", "formula": "Ga66In24Ti18As40O111", "method": "A stack is periodic, with two abrupt interfaces on InGaAs₂(001), and has no native oxide, interlayer, hydrogen or fixed charge. Both of the channel's faces end in Ga and In. The insulator has just enough extra anions to take the electrons of the faces' cut bonds. The channel is an unstrained, ordered cell of eight atoms, and not a random alloy. The insulator was melted and quenched between the faces by the learned potential PET-MAD, with every mass set to 25 u, under restraints that keep the channel whole, its back bonds free of anions, the anions apart and the film unpolarised. Then r²SCAN relaxed it for up to about eight steps at one k-point, with the channel's inner planes held, and lined up the two sides by the potentials at their atoms. The insulator's edges are medians over 6 cells of the glass alone, which PET-MAD quenched and r²SCAN relaxed. They are from PBE0 with 1/ε∞ of exact exchange, in one snapshot of PET-MAD's zero-point and 300 K vibrations. The channel's edges are HSE06's at r²SCAN's lattice, with the valence edge raised as spin–orbit coupling raises r²SCAN's. The code is our DFT code, but for the channel's lattice and spin–orbit shift and the glass's ε∞, which are VASP's.", "check_against_measurements": {"summary": "This method failed its check, against internal photoemission from one group on 12 channels and photoemission from seven groups on silicon. Between channels, a change in the insulator's conduction edge over the channel's valence edge was 0.68 eV off (root mean square), where 0.5 was allowed and predicting no change gives 0.70. A change of insulator was 0.69 eV off for electrons, against 0.64, and 0.87 for holes, against 0.92. Without silica, both were about twice as far off as predicting no change. Against internal photoemission, the conduction edges of insulators other than silica lay 0.5 eV too low on silicon, on average, and 0.5 eV too high on germanium. Barriers for holes were 0.7 eV too high on average, and Al₂O₃'s and HfO₂'s on silicon 0.9 to 2.3 eV too high. Nine of the alloy channels weren't compared, SiGe among them. The channel's gap, which the barrier for electrons subtracts, is unchecked, as are the density, the permittivity and the bonds.", "properties": {}}, "caveats": ["The potential feels no long-range field, and it sets where the ions near the interface end up, and so the interface's dipole. Melting eight pairs again in r²SCAN moved their mean barriers by up to 0.7 eV, and the standard errors leave that out.", "A stack has a gap if r²SCAN gives it over 0.3 eV at its one k-point. The others are averaged in, and the mean is unsound if they are the majority.", "By our own rule, a cell is partly crystallised if its cations' strongest Bragg peak is over half a perfect crystal's. Glassy ones have 0.15 to 0.4 of it, and some lie between.", "The hybrid's gaps of these glasses can miss those of real films by about 2 eV either way. Silica's is 9.9 eV against a measured 8.9 (Afanas'ev and Stesmans, 2000)."], "this_stack": {"electron_barrier_ev": 1.901, "hole_barrier_ev": 2.806, "r2scan_gap_at_one_k_point_ev": 1.534}, "mean_of_all_stacks": {"electron_barrier_ev": 1.625, "hole_barrier_ev": 3.078, "percent_with_a_gap": 100.0}, "partly_crystallised": false, "strongest_bragg_peak_of_the_cations": 0.144, "mean_atom_of_the_channel_faces": {"bonds_to_insulator_anions": 2.125, "bonds_to_insulator_cations": 0.375, "bonds_along_the_face": 0.0, "share_with_under_four_bonds": 0.0}, "largest_force_left_ev_angstrom": 0.08, "quench_ps": 13.8, "structure_from_learned_potential": {"lattice_angstrom": [[11.782, 0.0, 0.0], [0.0, 11.782, 0.0], [0.0, 0.0, 32.696]], "sites_fractional": [["Ga", 0.0214, 0.9774, 0.446], ["In", 0.267, 0.2747, 0.4503], ["Ga", 0.0137, 0.5121, 0.447], ["In", 0.2535, 0.7316, 0.448], ["Ga", 0.4954, 0.9826, 0.4531], ["In", 0.8156, 0.2805, 0.4544], ["Ga", 0.5132, 0.4788, 0.455], ["In", 0.7801, 0.7623, 0.4462], ["As", 0.1211, 0.3775, 0.4043], ["As", 0.3954, 0.1309, 0.4094], ["As", 0.1298, 0.8608, 0.3996], ["As", 0.4034, 0.6169, 0.4083], ["As", 0.636, 0.3641, 0.4106], ["As", 0.9051, 0.1239, 0.4078], ["As", 0.6201, 0.8723, 0.4072], ["As", 0.8909, 0.6227, 0.4014], ["Ga", 0.0047, 0.2506, 0.3596], ["In", 0.259, 0.0077, 0.3617], ["Ga", 0.0026, 0.7507, 0.3575], ["In", 0.2582, 0.5062, 0.3608], ["Ga", 0.5072, 0.251, 0.3623], ["In", 0.7545, 0.0065, 0.3626], ["Ga", 0.5022, 0.7501, 0.3612], ["In", 0.7468, 0.4977, 0.3604], ["As", 0.1151, 0.125, 0.3153], ["As", 0.385, 0.375, 0.3153], ["As", 0.1151, 0.625, 0.3153], ["As", 0.385, 0.875, 0.3153], ["As", 0.6151, 0.125, 0.3153], ["As", 0.885, 0.375, 0.3153], ["As", 0.6151, 0.625, 0.3153], ["As", 0.885, 0.875, 0.3153], ["Ga", 0.0, 0.0, 0.2702], ["In", 0.25, 0.25, 0.2702], ["Ga", 0.0, 0.5, 0.2702], ["In", 0.25, 0.75, 0.2702], ["Ga", 0.5, 0.0, 0.2702], ["In", 0.75, 0.25, 0.2702], ["Ga", 0.5, 0.5, 0.2702], ["In", 0.75, 0.75, 0.2702], ["As", 0.1151, 0.375, 0.2252], ["As", 0.385, 0.125, 0.2252], ["As", 0.1151, 0.875, 0.2252], ["As", 0.385, 0.625, 0.2252], ["As", 0.6151, 0.375, 0.2252], ["As", 0.885, 0.125, 0.2252], ["As", 0.6151, 0.875, 0.2252], ["As", 0.885, 0.625, 0.2252], ["Ga", 0.0, 0.25, 0.1802], ["In", 0.25, 0.0, 0.1802], ["Ga", 0.0, 0.75, 0.1802], ["In", 0.25, 0.5, 0.1802], ["Ga", 0.5, 0.25, 0.1802], ["In", 0.75, 0.0, 0.1802], ["Ga", 0.5, 0.75, 0.1802], ["In", 0.75, 0.5, 0.1802], ["As", 0.1151, 0.125, 0.1351], ["As", 0.385, 0.375, 0.1351], ["As", 0.1151, 0.625, 0.1351], ["As", 0.385, 0.875, 0.1351], ["As", 0.6151, 0.125, 0.1351], ["As", 0.885, 0.375, 0.1351], ["As", 0.6151, 0.625, 0.1351], ["As", 0.885, 0.875, 0.1351], ["Ga", 0.0033, 0.999, 0.0901], ["In", 0.2428, 0.2527, 0.0906], ["Ga", 0.0004, 0.503, 0.0893], ["In", 0.2532, 0.744, 0.0871], ["Ga", 0.502, 0.9971, 0.0899], ["In", 0.7587, 0.2406, 0.0898], ["Ga", 0.4949, 0.5064, 0.0903], ["In", 0.7425, 0.7557, 0.0885], ["As", 0.1124, 0.3783, 0.0434], ["As", 0.3715, 0.1131, 0.0503], ["As", 0.1178, 0.8774, 0.0449], ["As", 0.3871, 0.6178, 0.0382], ["As", 0.6131, 0.3732, 0.0511], ["As", 0.893, 0.1184, 0.0431], ["As", 0.6142, 0.8787, 0.0389], ["As", 0.8781, 0.6279, 0.0428], ["Ga", 0.9869, 0.2648, 0.9978], ["In", 0.2643, 0.9846, 0.995], ["Ga", 0.9848, 0.7696, 0.0014], ["In", 0.2767, 0.4554, 0.9956], ["Ga", 0.493, 0.2436, 0.0135], ["In", 0.7728, 0.9842, 0.9945], ["Ga", 0.484, 0.7666, 0.9917], ["In", 0.7513, 0.4801, 0.0039], ["O", 0.6316, 0.3365, 0.8282], ["Ga", 0.5981, 0.5763, 0.9163], ["Ti", 0.2258, 0.2783, 0.6464], ["O", 0.1793, 0.6587, 0.5902], ["O", 0.101, 0.6198, 0.4732], ["Ga", 0.3112, 0.9109, 0.9155], ["Ti", 0.134, 0.659, 0.53], ["Ti", 0.3051, 0.5334, 0.5787], ["Ga", 0.2486, 0.943, 0.4987], ["Ga", 0.1284, 0.861, 0.6739], ["Ga", 0.5265, 0.2316, 0.8423], ["Ga", 0.3954, 0.3325, 0.5227], ["O", 0.0392, 0.7149, 0.9517], ["Ga", 0.3747, 0.658, 0.8609], ["Ga", 0.2565, 0.2279, 0.8191], ["O", 0.4182, 0.0375, 0.6348], ["O", 0.1051, 0.5655, 0.7929], ["O", 0.267, 0.7841, 0.6715], ["O", 0.6201, 0.619, 0.5811], ["Ga", 0.3481, 0.8275, 0.7189], ["O", 0.3023, 0.1434, 0.7767], ["Ti", 0.5195, 0.7598, 0.5919], ["Ga", 0.0448, 0.9062, 0.5902], ["O", 0.2039, 0.4269, 0.6019], ["O", 0.9203, 0.4147, 0.4784], ["Ti", 0.6999, 0.5893, 0.5339], ["O", 0.6018, 0.8273, 0.5523], ["Ga", 0.0626, 0.4994, 0.6014], ["O", 0.3803, 0.41, 0.4724], ["Ti", 0.6448, 0.7933, 0.7076], ["Ga", 0.5115, 0.373, 0.6139], ["O", 0.1508, 0.1614, 0.857], ["O", 0.3309, 0.9805, 0.7275], ["O", 0.2581, 0.2549, 0.5142], ["O", 0.1581, 0.5962, 0.7148], ["O", 0.3244, 0.0644, 0.9382], ["O", 0.2595, 0.7672, 0.7611], ["Ga", 0.9332, 0.1965, 0.6418], ["O", 0.0789, 0.2337, 0.6472], ["O", 0.6888, 0.7605, 0.7615], ["O", 0.6589, 0.3272, 0.6007], ["O", 0.0811, 0.1513, 0.7479], ["O", 0.7844, 0.5493, 0.6373], ["O", 0.7501, 0.4244, 0.748], ["O", 0.1874, 0.508, 0.945], ["O", 0.3945, 0.855, 0.5895], ["O", 0.8366, 0.3188, 0.6587], ["Ti", 0.6797, 0.0905, 0.7179], ["Ti", 0.0588, 0.5747, 0.9285], ["O", 0.236, 0.1593, 0.597], ["Ga", 0.2833, 0.762, 0.6145], ["O", 0.0531, 0.8075, 0.7213], ["Ga", 0.9336, 0.3214, 0.8487], ["Ga", 0.8812, 0.1038, 0.7732], ["Ga", 0.755, 0.604, 0.7465], ["Ti", 0.7304, 0.4291, 0.8051], ["O", 0.4114, 0.7955, 0.8901], ["O", 0.0123, 0.7579, 0.7957], ["O", 0.3875, 0.3065, 0.836], ["O", 0.0368, 0.8564, 0.8736], ["Ga", 0.0851, 0.4749, 0.6948], ["O", 0.9099, 0.8845, 0.9696], ["Ga", 0.6618, 0.9612, 0.5425], ["O", 0.1651, 0.3475, 0.7994], ["Ga", 0.6911, 0.1745, 0.6139], ["O", 0.6298, 0.1512, 0.6643], ["O", 0.2074, 0.7911, 0.507], ["Ti", 0.615, 0.72, 0.8169], ["O", 0.3883, 0.3208, 0.98], ["O", 0.985, 0.0425, 0.8992], ["O", 0.5263, 0.1002, 0.8136], ["O", 0.1331, 0.0072, 0.6888], ["Ga", 0.9491, 0.3964, 0.5349], ["O", 0.1517, 0.951, 0.7959], ["Ga", 0.6293, 0.1736, 0.5201], ["O", 0.0337, 0.5366, 0.5458], ["Ga", 0.8453, 0.1078, 0.9008], ["O", 0.8963, 0.5991, 0.7246], ["Ga", 0.7999, 0.4095, 0.609], ["Ti", 0.0852, 0.0086, 0.851], ["O", 0.291, 0.2999, 0.9093], ["O", 0.4212, 0.4202, 0.5688], ["O", 0.6252, 0.0954, 0.5706], ["O", 0.6, 0.9372, 0.9297], ["O", 0.9951, 0.8587, 0.6419], ["O", 0.5692, 0.7015, 0.9499], ["O", 0.5173, 0.1966, 0.8968], ["Ga", 0.8866, 0.6382, 0.671], ["O", 0.4735, 0.6766, 0.8168], ["O", 0.8403, 0.179, 0.5952], ["O", 0.7833, 0.198, 0.5105], ["O", 0.6941, 0.4694, 0.9397], ["O", 0.366, 0.9015, 0.4642], ["Ga", 0.0143, 0.9001, 0.7717], ["O", 0.293, 0.1796, 0.6876], ["O", 0.9504, 0.3852, 0.5928], ["O", 0.8112, 0.777, 0.6749], ["Ga", 0.6147, 0.0904, 0.9242], ["O", 0.8194, 0.9676, 0.5422], ["O", 0.2451, 0.9541, 0.8632], ["Ti", 0.281, 0.8708, 0.8139], ["O", 0.4174, 0.2764, 0.6392], ["O", 0.1296, 0.0349, 0.481], ["Ti", 0.8842, 0.9226, 0.6841], ["Ga", 0.0535, 0.2911, 0.7657], ["Ga", 0.4292, 0.0516, 0.7698], ["O", 0.1689, 0.9131, 0.9442], ["O", 0.6404, 0.6803, 0.8755], ["O", 0.0332, 0.0443, 0.564], ["Ga", 0.8905, 0.8367, 0.5223], ["O", 0.013, 0.2387, 0.5307], ["O", 0.5347, 0.1536, 0.9705], ["O", 0.2404, 0.7348, 0.8414], ["O", 0.79, 0.4716, 0.5496], ["Ga", 0.8392, 0.3396, 0.7141], ["O", 0.858, 0.267, 0.8937], ["Ga", 0.5703, 0.8132, 0.9002], ["O", 0.9312, 0.4984, 0.9338], ["Ga", 0.4556, 0.1499, 0.6714], ["Ga", 0.1559, 0.1551, 0.5449], ["O", 0.7159, 0.0841, 0.87], ["O", 0.762, 0.1035, 0.9481], ["Ti", 0.1231, 0.6884, 0.7535], ["O", 0.4155, 0.913, 0.7976], ["Ga", 0.9004, 0.1253, 0.5461], ["O", 0.6255, 0.8662, 0.84], ["Ga", 0.6556, 0.0127, 0.8249], ["O", 0.9261, 0.2485, 0.7988], ["O", 0.5221, 0.1096, 0.7262], ["O", 0.014, 0.5556, 0.6513], ["O", 0.5967, 0.0294, 0.4945], ["O", 0.8486, 0.3355, 0.9834], ["O", 0.9152, 0.9741, 0.7375], ["O", 0.0701, 0.2268, 0.953], ["O", 0.0123, 0.792, 0.5521], ["O", 0.7105, 0.9471, 0.7003], ["O", 0.7894, 0.7153, 0.51], ["Ga", 0.1386, 0.257, 0.9057], ["O", 0.1929, 0.9051, 0.6103], ["O", 0.4583, 0.5304, 0.8942], ["Ga", 0.8296, 0.384, 0.9298], ["O", 0.2891, 0.0315, 0.5409], ["O", 0.6915, 0.5793, 0.7998], ["O", 0.0648, 0.5965, 0.8716], ["O", 0.7263, 0.0537, 0.777], ["O", 0.5855, 0.7586, 0.6423], ["O", 0.6572, 0.6273, 0.7013], ["O", 0.8795, 0.0545, 0.6591], ["O", 0.2834, 0.5183, 0.8517], ["O", 0.6042, 0.5517, 0.4931], ["O", 0.9604, 0.0168, 0.8142], ["O", 0.0688, 0.3695, 0.8719], ["O", 0.5326, 0.2794, 0.5077], ["O", 0.4998, 0.8119, 0.716], ["Ga", 0.3998, 0.2008, 0.9379], ["Ga", 0.0224, 0.8954, 0.9288], ["Ti", 0.1404, 0.4835, 0.8346], ["O", 0.9914, 0.3792, 0.7253], ["Ti", 0.3097, 0.0169, 0.5984], ["Ti", 0.6348, 0.602, 0.6451], ["O", 0.3716, 0.8557, 0.9707], ["O", 0.8082, 0.1891, 0.7278], ["O", 0.8539, 0.4473, 0.8356], ["O", 0.2664, 0.5686, 0.5277], ["Ga", 0.0801, 0.7315, 0.8452], ["O", 0.3969, 0.6439, 0.6024], ["Ga", 0.3667, 0.4091, 0.8796], ["O", 0.5391, 0.4915, 0.6478], ["O", 0.2069, 0.3897, 0.6817], ["O", 0.9109, 0.8785, 0.468], ["Ti", 0.212, 0.0909, 0.7235]]}, "structure_after_r2scan": {"lattice_angstrom": [[11.782, 0.0, 0.0], [0.0, 11.782, 0.0], [0.0, 0.0, 32.696]], "sites_fractional": [["Ga", 0.0106, 0.9799, 0.4461], ["In", 0.2552, 0.2746, 0.4506], ["Ga", 0.0005, 0.5149, 0.4473], ["In", 0.2563, 0.7427, 0.4501], ["Ga", 0.4832, 0.9881, 0.4521], ["In", 0.8074, 0.2828, 0.4543], ["Ga", 0.502, 0.4782, 0.4544], ["In", 0.7706, 0.7656, 0.4458], ["As", 0.1118, 0.3798, 0.405], ["As", 0.386, 0.1336, 0.4088], ["As", 0.1223, 0.86, 0.401], ["As", 0.3981, 0.6203, 0.4085], ["As", 0.6277, 0.362, 0.4108], ["As", 0.8983, 0.1265, 0.4076], ["As", 0.611, 0.8746, 0.4074], ["As", 0.8817, 0.6255, 0.4011], ["Ga", 0.0019, 0.2499, 0.3595], ["In", 0.2535, 0.0036, 0.3619], ["Ga", 0.9998, 0.7485, 0.3577], ["In", 0.2547, 0.5045, 0.3617], ["Ga", 0.5038, 0.2496, 0.3618], ["In", 0.7513, 0.0047, 0.3629], ["Ga", 0.4998, 0.7493, 0.3607], ["In", 0.7426, 0.4938, 0.3607], ["As", 0.1151, 0.125, 0.3153], ["As", 0.385, 0.375, 0.3153], ["As", 0.1151, 0.625, 0.3153], ["As", 0.385, 0.875, 0.3153], ["As", 0.6151, 0.125, 0.3153], ["As", 0.885, 0.375, 0.3153], ["As", 0.6151, 0.625, 0.3153], ["As", 0.885, 0.875, 0.3153], ["Ga", 0.0, 0.0, 0.2702], ["In", 0.25, 0.25, 0.2702], ["Ga", 0.0, 0.5, 0.2702], ["In", 0.25, 0.75, 0.2702], ["Ga", 0.5, 0.0, 0.2702], ["In", 0.75, 0.25, 0.2702], ["Ga", 0.5, 0.5, 0.2702], ["In", 0.75, 0.75, 0.2702], ["As", 0.1151, 0.375, 0.2252], ["As", 0.385, 0.125, 0.2252], ["As", 0.1151, 0.875, 0.2252], ["As", 0.385, 0.625, 0.2252], ["As", 0.6151, 0.375, 0.2252], ["As", 0.885, 0.125, 0.2252], ["As", 0.6151, 0.875, 0.2252], ["As", 0.885, 0.625, 0.2252], ["Ga", 0.0, 0.25, 0.1802], ["In", 0.25, 0.0, 0.1802], ["Ga", 0.0, 0.75, 0.1802], ["In", 0.25, 0.5, 0.1802], ["Ga", 0.5, 0.25, 0.1802], ["In", 0.75, 0.0, 0.1802], ["Ga", 0.5, 0.75, 0.1802], ["In", 0.75, 0.5, 0.1802], ["As", 0.1151, 0.125, 0.1351], ["As", 0.385, 0.375, 0.1351], ["As", 0.1151, 0.625, 0.1351], ["As", 0.385, 0.875, 0.1351], ["As", 0.6151, 0.125, 0.1351], ["As", 0.885, 0.375, 0.1351], ["As", 0.6151, 0.625, 0.1351], ["As", 0.885, 0.875, 0.1351], ["Ga", 0.0007, 0.0014, 0.0902], ["In", 0.2401, 0.2557, 0.0904], ["Ga", 0.9989, 0.5048, 0.0891], ["In", 0.2519, 0.745, 0.0872], ["Ga", 0.5009, 0.9986, 0.0898], ["In", 0.7558, 0.2435, 0.0894], ["Ga", 0.4937, 0.507, 0.09], ["In", 0.7415, 0.7569, 0.0883], ["As", 0.1084, 0.3804, 0.0427], ["As", 0.3704, 0.1161, 0.0507], ["As", 0.1176, 0.8821, 0.0458], ["As", 0.3842, 0.6191, 0.038], ["As", 0.6113, 0.3761, 0.0501], ["As", 0.8891, 0.1198, 0.0428], ["As", 0.611, 0.88, 0.0388], ["As", 0.8798, 0.633, 0.0428], ["Ga", 0.9777, 0.269, 0.9978], ["In", 0.2612, 0.9899, 0.9955], ["Ga", 0.9881, 0.7759, 0.0013], ["In", 0.2714, 0.4592, 0.9946], ["Ga", 0.4897, 0.2474, 0.0131], ["In", 0.7674, 0.9865, 0.9939], ["Ga", 0.4762, 0.7712, 0.9922], ["In", 0.7491, 0.4891, 0.0044], ["O", 0.6198, 0.3468, 0.8305], ["Ga", 0.5865, 0.5818, 0.9163], ["Ti", 0.2054, 0.2926, 0.6467], ["O", 0.1593, 0.6629, 0.5909], ["O", 0.082, 0.6261, 0.4743], ["Ga", 0.2987, 0.9171, 0.9153], ["Ti", 0.114, 0.6662, 0.5284], ["Ti", 0.2862, 0.5416, 0.5783], ["Ga", 0.2349, 0.9505, 0.4998], ["Ga", 0.1083, 0.8722, 0.674], ["Ga", 0.5125, 0.2415, 0.8427], ["Ga", 0.3803, 0.3413, 0.5223], ["O", 0.0453, 0.7044, 0.9564], ["Ga", 0.3593, 0.6645, 0.8613], ["Ga", 0.2433, 0.24, 0.8187], ["O", 0.3961, 0.0483, 0.6363], ["O", 0.0922, 0.5749, 0.7932], ["O", 0.2471, 0.7935, 0.6713], ["O", 0.6005, 0.6284, 0.5794], ["Ga", 0.3309, 0.8395, 0.7173], ["O", 0.2869, 0.1548, 0.7764], ["Ti", 0.4986, 0.7698, 0.59], ["Ga", 0.0242, 0.9136, 0.59], ["O", 0.1857, 0.4353, 0.6028], ["O", 0.9074, 0.418, 0.4788], ["Ti", 0.6828, 0.5958, 0.5331], ["O", 0.5788, 0.8385, 0.5504], ["Ga", 0.0457, 0.5122, 0.6019], ["O", 0.3661, 0.4134, 0.4711], ["Ti", 0.6272, 0.8037, 0.7074], ["Ga", 0.4934, 0.384, 0.6132], ["O", 0.139, 0.1698, 0.8562], ["O", 0.3142, 0.9912, 0.7279], ["O", 0.2439, 0.2619, 0.5148], ["O", 0.1387, 0.6073, 0.7151], ["O", 0.3148, 0.0686, 0.9383], ["O", 0.251, 0.7763, 0.7614], ["Ga", 0.9137, 0.2112, 0.6409], ["O", 0.0597, 0.2444, 0.6477], ["O", 0.6698, 0.7698, 0.7608], ["O", 0.6411, 0.3381, 0.601], ["O", 0.0637, 0.1595, 0.7476], ["O", 0.7639, 0.562, 0.6355], ["O", 0.7279, 0.4335, 0.7477], ["O", 0.1856, 0.5045, 0.9423], ["O", 0.3732, 0.8655, 0.5901], ["O", 0.8171, 0.3319, 0.6589], ["Ti", 0.6615, 0.1032, 0.7168], ["Ti", 0.0544, 0.574, 0.929], ["O", 0.2154, 0.1677, 0.5983], ["Ga", 0.2624, 0.7697, 0.6142], ["O", 0.0439, 0.8185, 0.7232], ["Ga", 0.9189, 0.3302, 0.8483], ["Ga", 0.8645, 0.1109, 0.7727], ["Ga", 0.7317, 0.6095, 0.7452], ["Ti", 0.715, 0.4392, 0.8053], ["O", 0.3976, 0.8021, 0.8906], ["O", 0.0021, 0.7677, 0.7966], ["O", 0.3737, 0.3168, 0.8367], ["O", 0.0257, 0.8689, 0.8743], ["Ga", 0.0621, 0.4874, 0.6956], ["O", 0.9093, 0.889, 0.9695], ["Ga", 0.6441, 0.9707, 0.5416], ["O", 0.1482, 0.3563, 0.7993], ["Ga", 0.6727, 0.1849, 0.613], ["O", 0.6111, 0.1619, 0.6635], ["O", 0.1936, 0.7984, 0.508], ["Ti", 0.5985, 0.7293, 0.8169], ["O", 0.3829, 0.3238, 0.9802], ["O", 0.9743, 0.0575, 0.8979], ["O", 0.512, 0.1114, 0.8132], ["O", 0.1201, 0.019, 0.6873], ["Ga", 0.934, 0.404, 0.5357], ["O", 0.139, 0.9592, 0.796], ["Ga", 0.6149, 0.1823, 0.5189], ["O", 0.0172, 0.543, 0.5461], ["Ga", 0.8317, 0.1171, 0.8993], ["O", 0.8728, 0.6066, 0.7233], ["Ga", 0.7819, 0.421, 0.6085], ["Ti", 0.0774, 0.0174, 0.849], ["O", 0.279, 0.3034, 0.9099], ["O", 0.4028, 0.4296, 0.5684], ["O", 0.6076, 0.1052, 0.5698], ["O", 0.5913, 0.9411, 0.9298], ["O", 0.973, 0.8728, 0.6427], ["O", 0.5584, 0.7074, 0.9496], ["O", 0.5057, 0.2009, 0.8967], ["Ga", 0.8647, 0.6488, 0.67], ["O", 0.4571, 0.685, 0.8173], ["O", 0.8223, 0.1902, 0.5945], ["O", 0.7699, 0.2015, 0.5099], ["O", 0.6863, 0.479, 0.9401], ["O", 0.3557, 0.9059, 0.4666], ["Ga", 0.9981, 0.9092, 0.7713], ["O", 0.2757, 0.1947, 0.6884], ["O", 0.9334, 0.3956, 0.594], ["O", 0.7902, 0.7876, 0.6748], ["Ga", 0.6044, 0.0943, 0.9239], ["O", 0.8013, 0.9737, 0.5429], ["O", 0.2328, 0.9627, 0.8627], ["Ti", 0.2696, 0.878, 0.8133], ["O", 0.3987, 0.289, 0.6391], ["O", 0.1174, 0.041, 0.4807], ["Ti", 0.8594, 0.9369, 0.683], ["Ga", 0.0366, 0.2988, 0.7657], ["Ga", 0.4135, 0.0629, 0.7697], ["O", 0.159, 0.9171, 0.9452], ["O", 0.6255, 0.6862, 0.875], ["O", 0.015, 0.0512, 0.5637], ["Ga", 0.8718, 0.8435, 0.5225], ["O", 0.9979, 0.2473, 0.5319], ["O", 0.5256, 0.1542, 0.9703], ["O", 0.2268, 0.7433, 0.8418], ["O", 0.7738, 0.4794, 0.5494], ["Ga", 0.8201, 0.3505, 0.7144], ["O", 0.8416, 0.2763, 0.893], ["Ga", 0.557, 0.8181, 0.9007], ["O", 0.9254, 0.4995, 0.9363], ["Ga", 0.4359, 0.1634, 0.6716], ["Ga", 0.1403, 0.1636, 0.5454], ["O", 0.7021, 0.0907, 0.8693], ["O", 0.7535, 0.1059, 0.9475], ["Ti", 0.1133, 0.6992, 0.7547], ["O", 0.4035, 0.9247, 0.7981], ["Ga", 0.8846, 0.133, 0.5461], ["O", 0.6106, 0.8745, 0.8397], ["Ga", 0.6398, 0.0209, 0.8242], ["O", 0.91, 0.2547, 0.7989], ["O", 0.5045, 0.1231, 0.7259], ["O", 0.9936, 0.5674, 0.6516], ["O", 0.5814, 0.0389, 0.4937], ["O", 0.8381, 0.3391, 0.9844], ["O", 0.8985, 0.9826, 0.7358], ["O", 0.0578, 0.2308, 0.9524], ["O", 0.9929, 0.7977, 0.5528], ["O", 0.6906, 0.9582, 0.6996], ["O", 0.7715, 0.7215, 0.5101], ["Ga", 0.1259, 0.2634, 0.9053], ["O", 0.1713, 0.9112, 0.6103], ["O", 0.4439, 0.5371, 0.8956], ["Ga", 0.8194, 0.3895, 0.9309], ["O", 0.2691, 0.0416, 0.542], ["O", 0.6747, 0.5889, 0.7995], ["O", 0.0525, 0.6051, 0.8723], ["O", 0.7102, 0.0604, 0.776], ["O", 0.5661, 0.7698, 0.6401], ["O", 0.6354, 0.6375, 0.7002], ["O", 0.8561, 0.0711, 0.6596], ["O", 0.2684, 0.5254, 0.8521], ["O", 0.5901, 0.5546, 0.4924], ["O", 0.9466, 0.0223, 0.8125], ["O", 0.0542, 0.3774, 0.8724], ["O", 0.5202, 0.2918, 0.5088], ["O", 0.4824, 0.8253, 0.7149], ["Ga", 0.3903, 0.2053, 0.9379], ["Ga", 0.0132, 0.9214, 0.9281], ["Ti", 0.1251, 0.4924, 0.8348], ["O", 0.9715, 0.3895, 0.7265], ["Ti", 0.2883, 0.0261, 0.5998], ["Ti", 0.6141, 0.6136, 0.6434], ["O", 0.3635, 0.8598, 0.9715], ["O", 0.789, 0.2005, 0.7283], ["O", 0.8431, 0.4571, 0.8334], ["O", 0.2485, 0.5761, 0.5273], ["Ga", 0.0661, 0.7413, 0.8468], ["O", 0.3775, 0.6538, 0.6013], ["Ga", 0.3503, 0.4175, 0.8812], ["O", 0.5178, 0.5037, 0.6467], ["O", 0.1839, 0.4008, 0.6831], ["O", 0.8979, 0.883, 0.4683], ["Ti", 0.1955, 0.1022, 0.723]]}, "definitions": "The barrier for holes is the channel's valence edge less the insulator's, and that for electrons is the insulator's conduction edge less the channel's. By our own rule, the glass's valence edge passes over one filled level for every 20 anions, which in oxides usually puts it 0.2 to 0.7 eV under the highest, and with nitrogen can put it further. Its conduction edge passes over up to as many empty levels that are spread over fewer than ten atoms.", "run_times": ["r²SCAN and HSE06 on the channel's crystal in our DFT code (8 atoms): 279 s on 16 vCPUs (AMD EPYC).", "melt, quench and vibrations of the glass with PET-MAD, 6 runs (114 atoms): 1,312 to 3,942 s each on 4 vCPUs (AMD EPYC, Intel Xeon).", "r²SCAN relaxation of the glass in our DFT code, 6 runs (114 atoms): 257 to 960 s each on 16 vCPUs (AMD EPYC, Intel Xeon).", "levels of the glass in our DFT code, once with HSE06 and twice with dielectric-dependent PBE0, 6 runs (114 atoms): 387 to 901 s each on 16 vCPUs (AMD EPYC, Intel Xeon).", "melt and quench of the insulator on the channel with PET-MAD, 10 runs (259 atoms): 632 to 3,123 s each on 16 vCPUs (AMD EPYC, Intel Xeon).", "r²SCAN relaxation of the stack in our DFT code, 10 runs (259 atoms): 286 to 473 s each on 16 vCPUs (AMD EPYC, Intel Xeon)."]}